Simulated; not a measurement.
{"formula": "Fe13Ga9", "space_group": "C2/m", "property": "orbital make-up of the electronic states", "method": {"name": "r²SCAN, with Löwdin's projections of the states", "program": "our DFT code", "known_error": "In our tests on 61 crystals, our DFT code and VASP agreed within 0.05 eV on a centre and 1 point on a share nine times in ten, but another choice of orbitals often changes a share by 10 to 60% of itself, and typically moves a centre by 0.1 eV, or by 0.3 for an early metal's d and 0.7 for a metal's p."}, "notes": ["Our DFT code projects the states on free atoms' orbitals, made orthogonal by Löwdin's method, and our own script averages over energy, so counts and shares are approximate.", "A shell's centre is the mean energy of the middle 80% of its filled states, over all its element's atoms, and its marks are the means around their 10% and 90% points. Its count includes its share of the bonds, so a formally empty shell has one too.", "Energies are from the Fermi level, and states are counted down to −12 eV, or −17 for Ga 4s and Ga 4p. A shell may have gaps between its marks, so its centre is a mean and needn't be a level. Weight in a distant band can pull a mark far out, and the centre too.", "Densities of states are of both spins, and are converged to about 5%, except beside narrow peaks and in dips. Those at the Fermi level are averaged over about 0.1 eV, so beside a steep edge they take in its tail.", "The rest of the states lies in shells that aren't named, such as most elements' outer s, or in no orbital, as between the atoms. Most metals' empty p shells aren't projected on, so their neighbours' counts and shares take in part of that weight.", "The remaining notes are on the crystal's structure and ground state.", "r²SCAN puts the magnetic metals Cr, Fe and Co too low in energy beside many of their compounds, so one that has been made can seem unstable, most of all where that element is among its competing phases.", "r²SCAN can give a metal moments that are too large, or that the real one lacks, and can choose the wrong order."], "structure": {"cell": {"a": 9.971, "b": 8.131, "c": 8.605, "beta": 124.73}, "sites": [["Fe", "2a", 0, 0, 0], ["Fe", "4f", 0.25, 0.25, 0.5], ["Fe", "4h", 0, 0.2691, 0.5], ["Fe", "4i", 0.2584, 0, 0.0107], ["Fe", "4i", 0.4722, 0, 0.6741], ["Fe", "8j", 0.2086, 0.253, 0.1547], ["Ga", "2b", 0, 0.5, 0], ["Ga", "4i", 0.1699, 0, 0.6158], ["Ga", "4i", 0.271, 0, 0.3331], ["Ga", "8j", 0.0253, 0.2042, 0.8011]], "relaxed_in": "r²SCAN", "starting_structure": "a guess, made by putting other elements into another crystal's structure, and relaxing or resizing it with learned potentials"}, "values": {"filled_shells": {"Fe 3d": {"electrons_per_atom": 6.7, "centre_eV": -2.8, "lower_mark_eV": -4.7, "upper_mark_eV": -0.9}, "Ga 4s": {"electrons_per_atom": 1.2, "centre_eV": -7.16, "lower_mark_eV": -9.9, "upper_mark_eV": -2.8}, "Ga 4p": {"electrons_per_atom": 2.5, "centre_eV": -3.82, "lower_mark_eV": -8.0, "upper_mark_eV": -1.0}}, "states_at_the_fermi_level_per_eV_per_atom": 0.42, "mean_states_per_eV_per_atom_in_ranges_from_the_fermi_level": {"−1.5 to 0 eV": 0.66, "−0.3 to 0 eV": 0.46, "0 to 0.3 eV": 0.44, "0 to 1.5 eV": 0.71}, "shares_at_the_fermi_level_percent": {"Fe 3d": 70, "Ga 4p": 21, "Ga 4s": 4, "the rest": 6}, "states_at_the_fermi_level_per_eV_per_atom_of_its_element": {"Fe 3d": 0.49, "Ga 4s": 0.037, "Ga 4p": 0.21}}, "ground_state": {"method": "r²SCAN", "program": "our DFT code", "energy_above_hull_meV_per_atom": 25, "magnetic_order": "ferromagnetic"}, "notes_on_the_results": {"notes": ["Within 1.5 eV of the Fermi level the density of states, per eV and atom and averaged over about 0.1 eV, is highest (1.00) at the lower end of that range. Within 1.5 eV of the Fermi level it is lowest (0.39) at −0.30 eV."]}, "run_times": {"this_property": ["Our DFT code, r²SCAN single point with density of states (22 atoms, 6×6×6 k-mesh, 12×12×12 k-mesh for the density of states, spin-polarised): 6.9 min on 16 vCPUs (AMD EPYC)."]}}